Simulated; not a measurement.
{"formula": "RhIr", "space_group": "I4_1/amd", "property": "Mössbauer parameters", "of": {"nucleus": "193Ir"}, "method": {"name": "r²SCAN", "program": "dft", "known_error": "These runs use's own PAW data, which differ from the ground state's."}, "notes": ["Spin–orbit coupling is left out, which can move the gradients at and beside Ir. In our tests it moved some heavy elements' by next to nothing, and Bi's in Bi₂Se₃ by over half."], "structure": {"origin_choice": 2, "cell": {"a": 3.819, "c": 7.642}, "sites": [["Rh", "4a", 0, 0.75, 0.125], ["Ir", "4b", 0, 0.25, 0.375]], "relaxed_in": "r²SCAN", "starting_structure": "a calculated one from the Alexandria database"}, "values": {"sites": {"Ir": {"isomer_shift_mm_per_s": 0.46, "quadrupole_splitting_mm_per_s": -0.21, "Vzz_1e21_V_per_m2": -1.39, "asymmetry": 0, "Vzz_axis": "along c"}}}, "ground_state": {"method": "r²SCAN", "program": "dft", "energy_above_hull_meV_per_atom": 0, "magnetic_order": "none"}, "notes_on_the_results": {"notes": ["The parameters are for atoms at rest. Velocities are for the γ ray of 73 keV. The splitting has the sign of eQVzz, for the ground level's tabulated quadrupole moment Q of +751 mb (Stone, IAEA, INDC(NDS)-0833, 2021).", "At Ir, a coarser mesh of k-points changes the quadrupole splitting by 0.01 mm/s.", "By Löwdin's projections in the DFT code, Ir's d orbitals hold 7.82 electrons, and dxy + dx²−y² − (dxz + dyz)/2 − dz² is +0.02, with z along the axis of Vzz. These counts move charge from anions to cations, so they compare only between sites with like neighbours, and to about 0.03 electron. A positive imbalance makes Vzz more positive, but uneven p orbitals, which aren't counted, often outweigh it.", "The isomer shift is against Ir metal, from the density at the nucleus by a straight line that is fitted to the measured shifts of 7 sites. So few sites make the known error itself unsure, and five of them are complex ions, which we calculated in salts of our own choice."]}, "run_times": {"this_property": ["r²SCAN single point with electric field gradients (4 atoms, 18,000 k-points): 48 s on 4 vCPUs (Intel Xeon).", "r²SCAN single point with electric field gradients on a coarser k-mesh as a check (4 atoms, 6,615 k-points): 54 s on 4 vCPUs (Intel Xeon).", "r²SCAN single point (4 atoms, 3,888 k-points): 25 s on 4 vCPUs (Intel Xeon).", "Together these used 8.5 vCPU-minutes."]}}